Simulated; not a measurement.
{"formula": "CrRh4Ir", "space_group": "Cmmm", "property": "electric field gradients and quadrupole couplings", "method": {"name": "r²SCAN", "program": "dft", "known_error": "These runs use the DFT code's usual PAW data, as the ground state did."}, "notes": ["The gradients are for atoms at rest. Vzz is the tensor's principal value of largest size. A coupling is the size of eQVzz/h, for the isotope's tabulated quadrupole moment Q (Stone, IAEA, INDC(NDS)-0833, 2021). A site's number counts its element's sites in the structure's order.", "Spin–orbit coupling is left out, which can move the gradients at and beside Ir. In our tests it moved some heavy elements' by next to nothing, and Bi's in Bi₂Se₃ by over half.", "The gradients are those of the magnetic state, whose order, uneven filling of the orbitals or slight distortion can give a site a gradient or an asymmetry that the structure's symmetry forbids. Where it makes a site's atoms differ, the largest is given. An NQR line leaves out the hyperfine field of that order, which would split it.", "The remaining notes are on the crystal's structure and ground state.", "r²SCAN can give a metal moments that are too large, or that the real one lacks, and can choose the wrong order."], "caution": "Some of these results are doubtful; see the notes after them.", "structure": {"cell": {"a": 3.79, "b": 11.401, "c": 3.789}, "sites": [["Cr", "2a", 0, 0, 0], ["Rh", "4i", 0, 0.3365, 0], ["Rh", "4j", 0, 0.1641, 0.5], ["Ir", "2c", 0.5, 0, 0.5]], "relaxed_in": "r²SCAN", "starting_structure": "a calculated one from the Alexandria database"}, "values": {"sites": {"Cr": {"Vzz_1e21_V_per_m2": 0.41, "asymmetry": 0.25, "isotope": "53Cr", "quadrupole_coupling_size_MHz": 1.47, "highest_NQR_line_MHz": 0.743}, "Rh1": {"Vzz_1e21_V_per_m2": -1.12, "asymmetry": 0.86}, "Rh2": {"Vzz_1e21_V_per_m2": -1.62, "asymmetry": 0.48}, "Ir": {"Vzz_1e21_V_per_m2": -6.31, "asymmetry": 0.34, "Vzz_axis": "along b", "isotope": "191Ir", "quadrupole_coupling_size_MHz": 125, "highest_NQR_line_MHz": 63.5}}}, "ground_state": {"method": "r²SCAN", "program": "dft", "energy_above_hull_meV_per_atom": 0, "magnetic_order": "ferromagnetic"}, "notes_on_the_results": {"notes": ["By Löwdin's projections in the DFT code, Ir's d orbitals hold 7.84 electrons, and dxy + dx²−y² − (dxz + dyz)/2 − dz² is +0.07, with z along the axis of Vzz. These counts move charge from anions to cations, so they compare only between sites with like neighbours, and to about 0.03 electron. A positive imbalance makes Vzz more positive, but uneven p orbitals, which aren't counted, often outweigh it.", "The gradient at Ir is less sure than the known error says.", "At Cr, Rh1 and Rh2, a coarser mesh of k-points may change the gradient by up to a quarter, or by 0.04 × 10²¹ V/m² where it is small.", "Where the asymmetry is near 1, Vzz's sign and axis say little."]}, "run_times": {"this_property": ["r²SCAN single point with electric field gradients (6 atoms, 4,500 k-points, spin-polarised): 57 s on 16 vCPUs (Intel Xeon).", "r²SCAN single point with electric field gradients on a coarser k-mesh as a check (6 atoms, 2,304 k-points, spin-polarised): 3.2 min on 4 vCPUs (Intel Xeon).", "r²SCAN single point (6 atoms, 1,280 k-points, spin-polarised): 32 s on 16 vCPUs (AMD EPYC).", "Together these used 37 vCPU-minutes."]}}